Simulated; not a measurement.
{"formula": "BaNi2S3", "space_group": "Cmcm", "property": "refractive index and optical absorption", "method": {"name": "r²SCAN by independent particles, moved to HSE06's gap, without excitons, local fields, phonons or spin–orbit coupling", "program": "dft", "known_error": "Our tests don't cover a spectrum that fails its checks."}, "notes": ["HSE06 can open a false gap in a magnetic chalcogenide, pnictide or intermetallic compound of V, Cr, Fe, Co or Ni that is really a metal, or make a real gap far too wide: in one of our tests three times the measured one.", "The remaining notes are on the crystal's structure and ground state.", "r²SCAN's large moments can open a gap in a chalcogenide or pnictide of Fe, Co or Ni that is really a metal, as FeSe is, though a real gap may also be over twice as wide.", "r²SCAN can choose the wrong magnetic order, or give one to a crystal that really has none."], "caution": "Some of these results are doubtful; see the notes after them.", "values": {"refractive_index_at_589_nm": null, "onset_of_direct_absorption_at_1_per_μm_eV": null}, "structure": {"cell": {"a": 8.874, "b": 10.988, "c": 5.135}, "sites": [["Ba", "4c", 0, 0.1842, 0.25], ["Ni", "8e", 0.343, 0, 0], ["S", "4c", 0, 0.6107, 0.25], ["S", "8g", 0.2111, 0.8772, 0.25]], "relaxed_in": "r²SCAN", "starting_structure": "a calculated one from the Alexandria database"}, "ground_state": {"method": "r²SCAN", "program": "dft", "energy_above_hull_meV_per_atom": 66, "magnetic_order": "antiferromagnetic"}, "notes_on_the_results": {"notes": ["The unshifted direct gap is under 0.15 eV. The dipoles grow as one over that gap, and a shift doesn't shrink them, so the absorption near the edge can be far too high. So none of the figures in these notes is given as a value.", "Optical spectrum by independent particles, in the DFT code with r²SCAN, without excitons, local fields, phonons or spin–orbit coupling. Every transition is moved up by 1.36 eV, which makes the least direct gap 1.49 eV, as in HSE06. The band gap in HSE06 is 1.43 eV, and without phonons nothing is absorbed between the two.", "The transition across r²SCAN's least direct gap is forbidden or nearly so: its Kane energy 2|p|²/m is under 0.01 eV. The first one at that point whose mean Kane energy is 1 eV or more lies 1.09 eV higher.", "Averaged over polarisations, absorption reaches 1 per μm (10⁴ cm⁻¹) at 1.55 eV, which is 0.12 eV above the band gap of 1.43 eV, and 10 per μm at 1.67 eV. At 589 nm (2.10 eV) it is 86 per μm.", "Some polarisation reaches 1 per μm at 1.54 eV, and at 1.67 eV all of them do, a spread of 0.13 eV. By axis, it is first reached at 1.67 eV along a, 1.54 eV along b and 1.55 eV along c.", "Up to 8 eV, the mean ε₂, smoothed by 0.1 eV, has peaks of 33 at 2.1 eV and 6.0 at 6.1 eV.", "With the ions held, the mean permittivity is 12.80 in the static limit, for a long-wave index of 3.58 and a birefringence of 0.395. At 589 nm the mean refractive index is 4.22 (4.69 along a, 4.07 along b and 3.93 along c), with a birefringence of 0.760. That photon's energy lies above the direct gap, so the index there is the real part of a complex one, and can change fast with the wavelength. The mean index doesn't rise from 656 nm to 486, where it is 5.99 and 2.93, so it has no Abbe number.", "Sunlight (AM1.5G) offers 31.6 mA/cm² above the band gap of 1.43 eV, of which a film 500 nm thick on a mirror, with no reflection at its front, absorbs 27.3 by direct transitions. With only the radiative loss of a perfect absorber with that gap, the film's efficiency would be 28.4%.", "The shift exceeds the gap that it corrects, so the strength of the absorption near the edge is uncertain. In a magnet one shift for all transitions is crude, and those within an ion's own shell, which colour many such crystals, are missing.", "The remaining notes are on the crystal's structure and ground state.", "Another structure of this formula, one built by analogy with a form of BaPt₂S₃, in space group P4_12_12, lies 29 meV per atom below the crystal."]}, "run_times": {"this_property": ["HSE06 single point with band energies, with its SCF unconverged, 2 runs (24 atoms, 16 k-points, bands at 5 k-points, spin-polarised): 4.0 to 9.2 min each on 16 vCPUs (AMD EPYC).", "PBEsol+U single point, 4 runs (24 atoms, 6 k-points, spin-polarised): 12 to 22 s each on 4 vCPUs (AMD EPYC), summing to 66 s.", "PBEsol+U search for the lowest filling of the orbitals (24 atoms, 6 k-points, spin-polarised, light settings): 51 s on 4 vCPUs (AMD EPYC).", "HSE06 single point with band energies (24 atoms, 16 k-points, bands at 5 k-points, spin-polarised): 46 s on 32 vCPUs (AMD EPYC).", "r²SCAN single point with independent-particle optics (24 atoms, 180 k-points, 45-point k-mesh for the optics, 283 bands, k·p interpolation between the k-points, spin-polarised): 2.3 min on 16 vCPUs (AMD EPYC).", "r²SCAN single point with independent-particle optics (24 atoms, 180 k-points, 1 k-point for the optics, 90 empty bands, spin-polarised): 2.5 min on 16 vCPUs (AMD EPYC).", "Together these used 5.3 vCPU-hours."]}}